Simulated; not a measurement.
{"formula": "CsKOsBr6", "space_group": "C2", "property": "effective masses", "method": {"name": "r²SCAN+rVV10 without spin–orbit coupling or phonons, as the bare bands' conductivity masses, averaged over each edge's carriers at 300 K", "program": "The DFT code and BoltzTraP2 26.3.1"}, "notes": ["A carrier's mass is the harmonic mean over directions.", "The distance to the next band is the least at one k-point, among the states within 0.1 eV of the edge.", "Spin–orbit coupling on its heavy atoms can change the masses markedly.", "The moments are held in their order, which a real crystal may have lost at 300 K. Another order, even of nearly the same energy, can halve or double a heavy mass.", "Values are capped at 50 mₑ. A heavier mass is only rough, and the interpolation's noise can make it far too light.", "The remaining notes are on the crystal's structure and ground state.", "Without a U, the gap in r²SCAN+rVV10 of a compound with moments on an open d shell can be several times too narrow.", "The magnetic orders were compared without spin–orbit coupling, which is strong on Os, and can change which is lowest.", "r²SCAN+rVV10 can choose the wrong magnetic order, or give one to a crystal that really has none."], "caution": "Some of these results are doubtful; see the notes after them.", "values": {"electron_mass_mₑ": "over 50", "electron_masses_by_direction_mₑ": {"normal to the ab plane": 48, "along b": "over 50", "along a": "over 50"}, "electron_density_of_states_mass_mₑ": 17, "effective_density_of_conduction_states_at_300_K_per_cm3": 1.8e+21, "distance_to_the_next_conduction_band_of_its_spin_eV": 0.0, "hole_mass_mₑ": 37, "hole_masses_by_direction_mₑ": {"at 2° from a": 15, "along b": "over 50", "at 2° from the normal to the ab plane": "over 50"}, "hole_density_of_states_mass_mₑ": 13, "effective_density_of_valence_states_at_300_K_per_cm3": 1.2e+21, "distance_to_the_next_valence_band_of_its_spin_eV": 0.46}, "structure": {"cell": {"a": 8.317, "b": 11.064, "c": 7.594, "beta": 98}, "sites": [["Cs", "2a", 0, 0, 0], ["K", "2b", 0, 0.71, 0.5], ["Os", "2b", 0, 0.2931, 0.5], ["Br", "4c", 0.1708, 0.2921, 0.2513], ["Br", "4c", 0.1732, 0.4511, 0.6626], ["Br", "4c", 0.1767, 0.1366, 0.6643]], "relaxed_in": "r²SCAN+rVV10", "starting_structure": "a calculated one from the Alexandria database"}, "ground_state": {"method": "r²SCAN+rVV10", "program": "dft", "energy_above_hull_meV_per_atom": 121, "magnetic_order": "antiferromagnetic"}, "notes_on_the_results": {"notes": ["Electrons: 48.5 mₑ normal to the ab plane, 57 along b and 79 along a, with a harmonic mean of 59. Their density-of-states mass, with all bands and valleys, is 17.3 mₑ. At the edge's own wavevector, the next band of its spin lies 0.05 eV higher. Among the states within 0.1 eV of the edge, that vertical distance falls to zero.", "Holes: 14.8 mₑ at 2° from a, 120 along b and 200 at 2° from the normal to the ab plane, with a harmonic mean of 37.2. Their density-of-states mass, with all bands and valleys, is 13.3 mₑ. At the edge's own wavevector, the next band of its spin lies 0.46 eV lower. Among the states within 0.1 eV of the edge, that vertical distance is no smaller.", "The gap of these bands, 0.56 eV, is well under HSE06's, 1.64, so their edges may be other states than the real ones, or have other shapes.", "The magnetic cell is twice as large as the crystal's primitive cell. That folds the bands, so the next band can be the same one, brought from another wavevector.", "A check of the slopes at some points suggests that the interpolation makes the electrons about 11% too heavy.", "The remaining notes are on the crystal's structure and ground state.", "The crystal's relaxation began in space group P312 with 9 atoms in the primitive cell, and didn't keep that symmetry.", "By the formula's charges, its Os has four 5d electrons, and in an octahedron spin–orbit coupling usually leaves such an ion with no moment (J = 0). So the real crystal may well have no moments on Os, and no order of them. In our tests K₂OsBr₆ and Ba₂YIrO₆ kept their moments even with the coupling, though both are really non-magnetic (Warzanowski et al., doi:10.1103/PhysRevB.108.125120, 2023; and Hammerath et al., arXiv:1707.06027, 2017)."], "on_the_method": {"known_error": "We have no test on magnets or on bands as narrow as its electrons' and holes', whose masses depend strongly on the functional, and whose real carriers often hop as small polarons."}}, "run_times": {"this_property": ["r²SCAN+rVV10 single point with band energies, 5 runs (18 atoms, 60 k-points, spin-polarised): from 36 s (bands at 1 k-point) to 4.7 min (bands at 320 k-points) on 16 vCPUs (Intel Xeon), summing to 11 min.", "BoltzTraP2, band interpolation and Boltzmann transport (18 atoms, 8 bands, 39 irreducible k-points): 3 s on 4 vCPUs (Intel Xeon).", "Together these used 2.8 vCPU-hours."]}}